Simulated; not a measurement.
{"formula": "CeAm5N6", "space_group": "C2/m", "property": "electric field gradients and quadrupole couplings", "method": {"name": "r²SCAN", "program": "dft", "known_error": "In our tests on 74 crystals, none a known magnet or with a U, 83 quadrupole couplings lay typically 10% from the measured ones, but small ones can be far off, and in four salts with nearly degenerate d orbitals Fe's Mössbauer splittings were mostly 1.6 to 3 times too large."}, "notes": ["The gradients are for atoms at rest. Vzz is the tensor's principal value of largest size. A coupling is the size of eQVzz/h, for the isotope's tabulated quadrupole moment Q (Stone, IAEA, INDC(NDS)-0833, 2021). A site's number counts its element's sites in the structure's order.", "Spin–orbit coupling is left out, which can move the gradients at and beside Ce and Am. In our tests it moved some heavy elements' by next to nothing, and Bi's in Bi₂Se₃ by over half.", "The gradients are those of the magnetic state, whose order, uneven filling of the orbitals or slight distortion can give a site a gradient or an asymmetry that the structure's symmetry forbids. Where it makes a site's atoms differ, the largest is given. An NQR line leaves out the hyperfine field of that order, which would split it.", "The remaining notes are on the crystal's structure and ground state.", "Nearly all the compounds of Am from which the hull is built are copies of like elements' compounds, so a missing competing phase is likelier than usual.", "r²SCAN leaves the 4f electron of trivalent Ce at the Fermi level, which can make an insulator a metal. A partly filled 4f shell has several states in r²SCAN, and a calculation can end in one that is up to 0.1 eV per atom above the lowest.", "A partly filled 5f shell has several states in r²SCAN, and a calculation can end in one that is up to 0.1 eV per atom above the lowest, with another gap and another ranking of the magnetic orders. In our tests, r²SCAN's volumes for metals with moments on americium ran from 4 to 15% too large. In our tests against measurement, r²SCAN bound trivalent americium too weakly, by about 0.8 eV for each Am atom, and tetravalent by 0.4. So it can make americium divalent where it really isn't.", "The ground state's moments on americium are the spins alone, without the orbital moments that spin–orbit coupling brings. In trivalent americium, the usual kind, the orbital moment cancels the spin, so americium may really have no moment.", "DFT can miss strong correlation in the 5f bands of americium, so the real states at the Fermi level may be quite different.", "r²SCAN can give a metal moments that are too large, or that the real one lacks, and can choose the wrong order."], "caution": "The crystal's structure or ground state is in some doubt; see the notes after the results.", "structure": {"cell": {"a": 6.143, "b": 10.641, "c": 6.15, "beta": 109.39}, "sites": [["Ce", "2a", 0, 0, 0], ["Am", "2d", 0, 0.5, 0.5], ["Am", "4g", 0, 0.3334, 0], ["Am", "4h", 0, 0.1681, 0.5], ["N", "4i", 0.2465, 0, 0.749], ["N", "8j", 0.2476, 0.1661, 0.246]], "relaxed_in": "r²SCAN", "starting_structure": "a guess, made by putting other elements into another crystal's structure, with its cell estimated from like compounds, by learned potentials and a fit to DFT's volumes"}, "values": {"sites": {"Ce": {"Vzz_1e21_V_per_m2": null}, "Am1": {"Vzz_1e21_V_per_m2": null}, "Am2": {"Vzz_1e21_V_per_m2": null}, "Am3": {"Vzz_1e21_V_per_m2": null}, "N1": {"Vzz_1e21_V_per_m2": -0.25, "asymmetry": 0.37, "Vzz_axis": "along its bonds to Am and Ce", "isotope": "14N", "quadrupole_coupling_size_MHz": 0.124, "highest_NQR_line_MHz": 0.105}, "N2": {"Vzz_1e21_V_per_m2": -0.21, "asymmetry": 0.61, "Vzz_axis": "at 17° to its shortest bond (to Ce)", "isotope": "14N", "quadrupole_coupling_size_MHz": 0.106, "highest_NQR_line_MHz": 0.095}}}, "ground_state": {"method": "r²SCAN", "program": "dft", "energy_above_hull_meV_per_atom": 3, "magnetic_order": "ferromagnetic"}, "notes_on_the_results": {"notes": ["In 10²¹ V/m², Vzz comes out as −0.79 (asymmetry 0.22) at Ce, +3.48 (asymmetry 0.20) at Am1, −1.88 (asymmetry 0.69) at Am2 and −1.6 (asymmetry 0.40) at Am3. That isn't given as a value, since the f shell may be partly filled, and this calculation can't be relied on for which of its orbitals are filled.", "By Löwdin's projections, N1's p orbital along the axis of Vzz holds 1.33 electrons, and the two across it 1.33 each on average; N2's p orbital along the axis of Vzz holds 1.33 electrons, and the two across it 1.33 each on average. These counts move charge from anions to cations, so they compare only between sites with like neighbours, and to about 0.03 electron. In our tests an imbalance of under 0.2 electron followed the gradient poorly.", "The remaining notes are on the crystal's structure and ground state.", "Spin–orbit coupling takes the ground state's density of states at the Fermi level from 0.70 to 1.18 per eV per atom. So large a change may come from a sharp peak, and is then unreliable."]}, "run_times": {"this_property": ["r²SCAN single point with electric field gradients, 2 runs (12 atoms, spin-polarised): 1.7 min (8×8×8 k-mesh) and 6.9 min (972 k-points) on 16 vCPUs.", "r²SCAN single point (12 atoms, 8×8×8 k-mesh, spin-polarised): 4.1 min on 16 vCPUs (Intel Xeon).", "Together these used 3.4 vCPU-hours."]}}